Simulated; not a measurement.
{"material": "amorphous Mg₅₆Cu₂₃P₂₁", "nominal_atomic_percent": {"Cu": 23.0, "Mg": 56.0, "P": 21.0}, "how_its_cells_were_made": "The learned potential PET-MAD-S 1.6 cooled 6 melts of about 100 atoms (starting temperature 1300 to 1500 K) at 14 to 17 K/ps, with its pressure corrected to DFT's, to 45% of their starting temperature, and then to 300 K in a few ps. VASP, in r²SCAN at one k-point, without spin, then relaxed each glass's atoms and volume at 0 K. So fast a quench leaves more disorder than a real glass has, and the composition may really crystallise or unmix.", "caution": "Some of these results are doubtful; see the notes after them.", "cell": "Number 3 of 6. One cell's values scatter about the glass's.", "atoms_in_the_cell": {"Cu": 23, "Mg": 56, "P": 21}, "structure": {"method": "A learned potential's quench, relaxed in r²SCAN by VASP.", "cubic_cell_side_angstrom": 12.224, "positions_angstrom": {"Cu": [[6.38, 10.58, 9.46], [7.62, 10.78, 2.11], [3.19, 1.2, 7.19], [1.31, 1.29, 0.82], [6.81, 2.83, 0.05], [11.34, 1.09, 11.71], [3.74, 8.1, 0.36], [0.69, 4.8, 9.12], [1.64, 0.63, 5.5], [0.24, 2.49, 4.76], [4.97, 11.31, 11.67], [2.71, 3.16, 0.53], [3.81, 0.53, 1.47], [1.12, 12.16, 7.85], [2.38, 1.79, 2.98], [11.3, 0.63, 9.15], [9.09, 0.08, 0.85], [2.57, 11.86, 11.85], [2.19, 9.52, 11.41], [8.34, 9.17, 9.56], [0.71, 11.18, 10.12], [11.52, 6.31, 10.43], [11.29, 3.05, 9.38]], "Mg": [[8.01, 5.55, 5.64], [11.36, 1.23, 2.32], [2.87, 2.98, 5.11], [10.61, 3.73, 6.65], [11.29, 10.18, 8.2], [7.73, 2.4, 5.44], [9.21, 8.18, 6.6], [7.41, 8.44, 3.1], [9.39, 2.81, 11.53], [9.88, 4.75, 3.42], [11.08, 0.61, 6.49], [3.14, 5.7, 1.32], [7.42, 5.54, 1.52], [0.16, 10.44, 5.29], [4.54, 8.95, 10.31], [4.96, 9.98, 1.8], [11.83, 8.8, 10.96], [0.14, 11.16, 0.5], [4.35, 0.39, 4.31], [11.86, 6.72, 7.71], [1.34, 1.59, 10.3], [2.84, 10.69, 6.3], [11.47, 6.2, 0.91], [0.9, 3.79, 2.4], [1.9, 6.87, 10.87], [6.4, 0.51, 1.18], [4.95, 2.89, 2.42], [9.04, 1.91, 8.61], [5.44, 6.09, 4.06], [6.5, 3.49, 9.77], [5.14, 4.58, 7.37], [1.48, 8.59, 1.58], [0.99, 2.68, 7.51], [5.63, 6.22, 11.49], [9.09, 7.35, 11.58], [0.3, 3.92, 11.6], [5.75, 10.01, 5.5], [1.96, 9.29, 8.78], [8.87, 11.82, 4.14], [1.84, 11.53, 3.03], [11.29, 7.73, 3.71], [7.26, 0.55, 10.65], [6.28, 8.09, 8.07], [8.52, 2.33, 2.25], [9.91, 11.25, 10.8], [3.38, 11.76, 9.42], [0.81, 5.17, 5.22], [9.46, 5.06, 9.27], [7.25, 9.99, 11.86], [3.18, 4.27, 10.19], [8.35, 11.29, 7.77], [2.54, 6.33, 7.69], [5.8, 0.5, 7.79], [2.65, 7.67, 4.59], [9.85, 9.69, 1.48], [4.44, 1.62, 11.3]], "P": [[10.77, 3.62, 1.33], [6.68, 0.14, 5.45], [5.34, 7.21, 1.73], [9.99, 10.46, 6.01], [10.15, 2.03, 4.54], [4.77, 3.96, 0.09], [12.0, 10.04, 2.82], [3.55, 5.37, 5.53], [4.66, 10.13, 7.95], [4.61, 6.41, 9.21], [1.21, 8.38, 6.56], [7.91, 5.04, 11.31], [7.74, 3.95, 7.52], [10.09, 7.81, 9.1], [3.68, 9.95, 3.98], [9.38, 7.16, 2.05], [7.13, 4.15, 3.61], [4.3, 2.39, 8.73], [10.51, 6.08, 5.55], [1.12, 6.37, 2.85], [6.88, 7.75, 5.59]]}}, "density": {"method": "The volume that VASP's r²SCAN gave after the learned potential's quench.", "known_error": "Against 31 measured amorphous metals it was 3% high on average, and its root-mean-square error in a change was 9%.", "g_per_cm3": 3.16}, "resistivity": {"method": "Calculated by the Kubo–Greenwood formula, in r²SCAN without spin, by our plane-wave PAW DFT code, at 500 eV on a shifted 3×3×3 mesh. The formula's delta function is broadened to a half-width of 0.1 eV at 1/e of its height. The conductivity is averaged over the axes. The structure is VASP's relaxed one, with no thermal motion, so the temperature enters only by the Fermi function. Spin–orbit coupling, localisation beyond the cell, and a real sample's impurities, voids and surfaces are left out.", "known_error": "It narrowly missed our bar on 93 measured amorphous metals with under 40% of Mn, Fe and Co. It was about 10% low on average, and the root-mean-square error of the logarithm was 26% (32% among films), against 53% for one constant. By a split made afterwards, the 71 that are based on transition metals give 21% against 28%, with 83% of clearly different pairs in the right order, where our bar is 85%. All ten that measure over 300 µΩ cm came out at 0.4 to 0.7 of that. Only one of the 93 held nitrogen, and none was a boride or phosphide of an early transition metal.", "cautions": ["Some of these results are doubtful; see the notes after them."], "at_300_k_microohm_cm": 339.0, "at_other_broadenings_microohm_cm": {"0.05 eV": 438.0, "0.2 eV": 351.0, "0.4 eV": 333.0}, "notes_on_the_results": {"cautions": ["In this cell, the program found no broadening at which the conductivity is level at 300 K.", "Halving or doubling the broadening changes it by over a fifth, so it isn't converged.", "The ten checked alloys that were calculated at over 200 µΩ cm came out at 0.5 to 1.4 of their measured values, and mostly too low."]}}, "density_of_states": {"method": "Our sums over the same levels, in r²SCAN without spin, by our plane-wave PAW DFT code, each broadened by exp(−x²/s²) with s = 0.15 eV, and counting both spins.", "known_error": "It wasn't checked against measurements. A measured Sommerfeld coefficient is larger than the bare one, by the electrons' coupling to vibrations and spins.", "at_the_fermi_level_per_ev_and_atom": 0.23}, "notes_on_the_results": {"caution": ["Some or all of this alloy's cells have partly unmixed, into domains about as wide as a cell. So the values can depend on the cell's size, and needn't be a uniform glass's."]}, "run_times": ["r²SCAN ground state and Kubo–Greenwood sums in our DFT code (100 atoms): 180 s on 16 vCPUs (AMD EPYC)."]}